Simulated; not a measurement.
{"formula": "Ca2LaRh9", "space_group": "R-3m", "property": "orbital make-up of the electronic states", "method": {"name": "r²SCAN, with Löwdin's projections of the states", "program": "our DFT code", "known_error": "In our tests on 61 crystals, our DFT code and VASP agreed within 0.05 eV on a centre and 1 point on a share nine times in ten, but another choice of orbitals often changes a share by 10 to 60% of itself, and typically moves a centre by 0.1 eV, or by 0.3 for an early metal's d and 0.7 for a metal's p."}, "notes": ["Our DFT code projects the states on free atoms' orbitals, made orthogonal by Löwdin's method, and our own script averages over energy, so counts and shares are approximate.", "A shell's centre is the mean energy of the middle 80% of its filled states, over all its element's atoms, and its marks are the means around their 10% and 90% points. Its count includes its share of the bonds, so a formally empty shell has one too.", "Energies are from the Fermi level, and states are counted down to −12 eV, or −17 for La 5d. A shell may have gaps between its marks, so its centre is a mean and needn't be a level. Weight in a distant band can pull a mark far out, and the centre too.", "Densities of states are of both spins, and are converged to about 5%, except beside narrow peaks and in dips. Those at the Fermi level are averaged over about 0.1 eV, so beside a steep edge they take in its tail.", "The rest of the states lies in shells that aren't named, such as most elements' outer s, or in no orbital, as between the atoms. Most metals' empty p shells aren't projected on, so their neighbours' counts and shares take in part of that weight.", "The empty d shell of Ca is projected on for the shares, and not for the counts.", "The d shells of Ca and La are wide enough to take in part of the neighbours' states, so their weight in the filled states and at the Fermi level can be too high.", "The f shell of La is empty in the free atom, so its count is mixed in from other states, and its weight in the filled states and at the Fermi level depends much on the projection."], "structure": {"cell": {"a": 5.28, "c": 26.071}, "sites": [["Ca", "6c", 0, 0, 0.1411], ["La", "3a", 0, 0, 0], ["Rh", "3b", 0, 0, 0.5], ["Rh", "6c", 0, 0, 0.3324], ["Rh", "18h", 0.1654, 0.8346, 0.4153]], "relaxed_in": "r²SCAN", "starting_structure": "a calculated one from the Alexandria database"}, "values": {"filled_shells": {"La 5d": {"electrons_per_atom": 2.1, "centre_eV": -2.62, "lower_mark_eV": -4.5, "upper_mark_eV": -0.6}, "La 4f": {"electrons_per_atom": 0.2, "centre_eV": -1.74, "lower_mark_eV": -3.9, "upper_mark_eV": -0.3}, "Rh 4d": {"electrons_per_atom": 8.3, "centre_eV": -2.36, "lower_mark_eV": -4.3, "upper_mark_eV": -0.5}}, "states_at_the_fermi_level_per_eV_per_atom": 0.94, "mean_states_per_eV_per_atom_in_ranges_from_the_fermi_level": {"−1.5 to 0 eV": 1.55, "−0.3 to 0 eV": 1.32, "0 to 0.3 eV": 0.86, "0 to 1.5 eV": 0.65}, "shares_at_the_fermi_level_percent": {"Rh 4d": 86, "La 5d": 3, "Ca 3d": 3, "the rest": 8}, "states_at_the_fermi_level_per_eV_per_atom_of_its_element": {"Ca 3d": 0.15, "La 5d": 0.31, "La 4f": 0.049, "Rh 4d": 1.08}}, "ground_state": {"method": "r²SCAN", "program": "our DFT code", "energy_above_hull_meV_per_atom": 17, "magnetic_order": "none"}, "repeats": [{"of": "the analysis of the shells", "report": ["Our own script projected VASP's r²SCAN states of our DFT code's structure on free atoms' orbitals, made orthogonal by Löwdin's method, so counts and shares are approximate.", "Filled states per atom, of the shells that this analysis covers, with their centre, and in brackets their mean energies around the 10% and the 90% mark: La 5d, 2.1 electrons at −2.62 eV (−4.47 to −0.64); La 4f, 0.2 electrons at −1.79 eV (−3.96 to −0.35); Rh 4d, 8.3 electrons at −2.36 eV (−4.35 to −0.48).", "Energies are from the Fermi level, and states are counted down to −12 eV, or −17 for La 5d. A shell may have gaps between its marks, and a little weight in a distant band can pull either one far out. The d shell of La is wide enough to take in part of its neighbours' states, so its count can be too high. The f shell of La is empty in the free atom, so what is counted in it is mixed in from other states, and depends much on the projection."]}, {"of": "the analysis of the Fermi level", "report": ["Our own script projected VASP's r²SCAN states of our DFT code's structure on free atoms' orbitals, made orthogonal by Löwdin's method, so counts and shares are approximate.", "States at the Fermi level, per eV and per atom of each element: Ca 3d 0.149, La 5d 0.310, La 4f 0.051 and Rh 4d 1.066. So the states there are 3% Ca 3d, 3% La 5d, 86% Rh 4d and 8% in other orbitals.", "All the states, of both spins, per eV and atom: 0.931 at the Fermi level. Below it they average 1.329 over 0.3 eV and 1.550 over 1.5 eV, and above it 0.864 and 0.646.", "Within 1.5 eV of the Fermi level, and averaged over about 0.1 eV, that density is highest (1.89) at −0.70 eV. It is lowest (0.51) at +1.45 eV."]}], "notes_on_the_results": {"notes": ["Within 1.5 eV of the Fermi level the density of states, per eV and atom and averaged over about 0.1 eV, is highest (1.89) at −0.75 eV. Within 1.5 eV of the Fermi level it is lowest (0.51) at +1.45 eV."]}, "run_times": {"this_property": ["Our DFT code, r²SCAN single point with density of states, 2 runs (12 atoms, 8×8×8 k-mesh, 15×15×15 k-mesh for the density of states): 43 to 44 s each on 16 vCPUs (AMD EPYC).", "Of these, the runs added for the analysis of the shells (methods run: r²SCAN) used 12 vCPU-minutes.", "Of these, the runs added for the analysis of the Fermi level (methods run: r²SCAN) used 11 vCPU-minutes.", "A calculation may also rest on runs that weren't added for it."]}}